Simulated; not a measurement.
{"property": "hyperfine couplings of a paramagnetic defect, as ESR and ENDOR would see them", "host": "α-quartz SiO₂", "formula": "SiO2", "defect": "B on a site of Si", "symbol": "B_Si", "charge": 0, "spin_S": "1/2", "method": "Every coupling is calculated by DFT, and not measured, in the plane-wave PAW program VASP 6.6.1 (a patched build), with the tensors as in Szász, Hornos, Marsman and Gali (Phys. Rev. B 88, 075202). Each is under its method's name: the screened hybrid HSE06; DD-PBE0, an unscreened hybrid with a share of 1/ε∞ = 0.417 of exact exchange (with ε∞ from r²SCAN in our DFT code); the meta-GGA r²SCAN; or the GGA PBEsol. With less exact exchange a trapped carrier tends to spread further. The cell has 144 sites, on r²SCAN's lattice from our DFT code, with the Γ point alone, a cutoff of 400 eV and the PAW files B, O and Si_GW. The starting structure and the spin came from an earlier search over sites, shapes and spins, in r²SCAN and HSE06 in our DFT code. HSE06 relaxed it at that spin, aiming at forces under 0.05 eV/Å. Each method was then made self-consistent at that one structure and spin, from HSE06's orbitals. The contact term includes VASP's perturbative term for the core's polarisation at B and O, which VASP finds with a GGA's potential in every method. It leaves out the frozen core's polarisation at Si. The calculation is scalar-relativistic, with no spin–orbit coupling, and so has no g shift and no orbital term. It has no vibrations either. Nuclear spins, moments and abundances are from EasySpin's table, after Stone (IAEA INDC(NDS)-0658 and 0650).", "lab_check": "For nuclei other than transition-metal guests' own, the method passed its check against 73 measured couplings of 45 centres: HSE06's median error in a coupling's size was 7%, with 65 within 30%. DD-PBE0's was 7%, r²SCAN's 10% and PBEsol's 19%. HSE06's median error in 16 measured quadrupole couplings' sizes was 8%, and 58 of 71 centres had the point group of their source's model. Signs weren't checked, and many of the measured values were read from abstracts or from others' tables. Another 8 measured centres have no finished calculation.", "known_error": "In tests in HSE06 on a few centres, the largest coupling of the atom with the most spin changed by up to 7% in a cell twice as large (5 centres, in SiC, AlN, Si₃N₄ and HfO₂), by up to 3% with a higher cutoff and finer grids (9 centres), and by under 1% when relaxed further (10). In the first two of those tests, weaker couplings changed by up to 11% and 6%. All of those were at the Γ point. For five more centres in smaller cells of InGaZnO₄, In₂O₃ and ZnO, three of them at a mean-value point, the higher cutoff and finer grids changed none by over 4%. In narrower gaps the spin reaches further, and the errors are larger: for Se⁺ in Si, in PBEsol, 512 sites on a mesh changed the nearest Si's coupling by about 20%, and a weaker one by over a factor of two. Each PAW file was tested on a few small radicals or free ions, against all-electron X2C in PySCF in the same functional, with the coupling's operator by our own code. Each isotope below has VASP's error in a for the worst test with s-like spin, and for the worst with pure p or d spin, whose a comes from polarisation alone, where there was such a test. Those errors are percentages of the all-electron HSE06 value, and a positive one lies on the side away from zero. With p or d spin, much of r²SCAN's and PBEsol's difference from HSE06 in a is this error in the core's treatment, so b and the atoms' spins compare the functionals more fairly. The field gradients weren't tested in that way. Quadrupole couplings of B, Zn, Ga, Ge and In may be somewhat off. Searching 61 defects again, with three times the random moves, found a lower state at 7 of their 183 stable charges (4%).", "definitions": "Couplings are for H = S·A·I, with the state's whole spin S, and include the sign of the isotope's magnetic moment. The isotropic part a is the contact term. The axial part b is half of the dipolar principal value of largest size, so an axial tensor has a + 2b along its axis and a − b across it. At g = 2, 28.0 MHz splits a line by 1 mT. Vzz is the electric field gradient's principal value of largest size, and η is |Vxx − Vyy|/|Vzz|. In the methods other than HSE06, b and Vzz are from the principal values whose axes lie nearest to HSE06's. An atom's spin is the net spin, in electrons, of all the space that is nearer to it than to any other atom, so a vacancy's is shared among its neighbours. The parts by angular momentum are those within its PAW sphere, which misses much of a diffuse orbital and can take in some of a neighbour's. Places are in Å from the defect's middle. They and the axes are in the Cartesian frame of the primitive cell below. A small v is a vacancy.", "structure_in_HSE06": {"in_words": "One B lies 0.59 Å from a 4-fold site of Si, with 3 O at 1.37 Å.", "atoms_as_element_x_y_z_spin": ["B 0.00 0.00 0.00 0.00", "O -0.59 -0.82 -0.91 0.01", "O -0.60 1.20 0.27 0.00", "O 1.07 -0.39 0.76 0.01", "O 1.42 0.83 -1.73 0.93"]}, "spin_on_all_atoms_by_element": {"HSE06": {"B": 0.0, "O": 1.0, "Si": 0.0}, "DD-PBE0": {"B": 0.0, "O": 1.0, "Si": 0.0}, "r²SCAN": {"B": 0.0, "O": 1.01, "Si": -0.01}, "PBEsol": {"B": 0.0, "O": 1.01, "Si": 0.0}}, "isotopes": {"¹¹B": {"I": "3/2", "γ/2π_MHz/T": 13.663, "Q_barn": 0.04059, "natural_abundance_percent": 80.1, "tests_on_radicals": {"with s-like spin": {"all_electron_a_in_HSE06_MHz": 375, "VASP's_error_percent": {"HSE06": 1, "r²SCAN": 2, "PBEsol": 4}}, "with pure p spin": {"all_electron_a_in_HSE06_MHz": -22.0, "VASP's_error_percent": {"HSE06": 99, "r²SCAN": -81, "PBEsol": 5}}, "VASP's_error_in_b_in_HSE06_percent": 2}}, "¹⁷O": {"I": "5/2", "γ/2π_MHz/T": -5.774, "Q_barn": -0.0256, "natural_abundance_percent": 0.038, "tests_on_radicals": {"with s-like spin": {"all_electron_a_in_HSE06_MHz": -275, "VASP's_error_percent": {"HSE06": 3, "r²SCAN": 15, "PBEsol": 6}}, "with pure p spin": {"all_electron_a_in_HSE06_MHz": -58.8, "VASP's_error_percent": {"HSE06": 5, "r²SCAN": 69, "PBEsol": 19}}, "VASP's_error_in_b_in_HSE06_percent": 2}}, "²⁹Si": {"I": "1/2", "γ/2π_MHz/T": -8.465, "natural_abundance_percent": 4.6832, "tests_on_radicals": {"with s-like spin": {"all_electron_a_in_HSE06_MHz": -416, "VASP's_error_percent": {"HSE06": 1, "r²SCAN": -5, "PBEsol": 2}}, "with pure p spin": {"all_electron_a_in_HSE06_MHz": -145, "VASP's_error_percent": {"HSE06": 3, "r²SCAN": -15, "PBEsol": 8}}, "VASP's_error_in_b_in_HSE06_percent": -1}}}, "about_the_shells": "No symmetry was imposed on the runs. The approximate point group has those of the crystal's operations that keep the nearby atoms within 0.07 Å (0.2 Å in a flexible network, if its bonds match), and the main spins and their couplings within 15%, in HSE06 or on a mesh if one was run. Spins and tensors are averaged over it, since the supercell and its k-point often have less symmetry than the defect. Where they split like nuclei by more than that, the group found is too low. A shell is the nuclei of one element that lie about as far from the defect's middle and whose principal values match within about 5% of the largest, by symmetry or by chance. Its values are their mean, and its place, neighbours and axis are those of one of them. Only the defect's own atoms, those with the most spin and the most strongly coupled are given, and none that lies nearly as close to the defect's image in the next cell. The values are for one frozen structure, whose spin can be gathered on fewer atoms than ESR finds. A real centre that hops or tunnels between like distortions shows their average, and one on another of the host's sites may differ.", "approximate_point_group": "C1", "shells": [{"nucleus": "¹¹B", "count": 1, "role": "the defect's own", "place_Å": "0.00 0.00 0.00", "from_the_nearest_atom_with_the_most_spin_Å": 2.39, "neighbours": "3 O at 1.37 Å", "spin_on_each_atom": {"HSE06": -0.002, "DD-PBE0": -0.002, "r²SCAN": -0.003, "PBEsol": -0.003}, "spin_in_its_sphere_in_HSE06": {"p": -0.001}, "isotropic_a_MHz": {"HSE06": -0.19, "DD-PBE0": 0.0, "r²SCAN": -0.34, "PBEsol": -1.06}, "core's_part_of_a_in_HSE06_MHz": 0.08, "axial_b_MHz": {"HSE06": 1.39, "DD-PBE0": 1.46, "r²SCAN": 1.32, "PBEsol": 1.08}, "principal_values_in_HSE06_MHz": [2.59, -1.75, -1.41], "axis_of_b_in_HSE06": "-0.59 -0.35 0.73", "quadrupole_coupling_eQVzz/h_MHz": {"HSE06": 3.37, "DD-PBE0": 3.52, "r²SCAN": 3.37, "PBEsol": 3.04}, "η_in_HSE06": 0.08}, {"nucleus": "¹⁷O", "count": 1, "role": "the one with the most spin in HSE06", "place_Å": "1.42 0.83 -1.73", "neighbours": "1 Si at 1.66 Å", "spin_on_each_atom": {"HSE06": 0.929, "DD-PBE0": 0.952, "r²SCAN": 0.899, "PBEsol": 0.816}, "spin_in_its_sphere_in_HSE06": {"s": 0.012, "p": 0.72}, "isotropic_a_MHz": {"HSE06": -39.4, "DD-PBE0": -49.8, "r²SCAN": -93.9, "PBEsol": -21.8}, "core's_part_of_a_in_HSE06_MHz": 113, "axial_b_MHz": {"HSE06": -135, "DD-PBE0": -137, "r²SCAN": -132, "PBEsol": -118}, "principal_values_in_HSE06_MHz": [-309, 96.3, 94.8], "axis_of_b_in_HSE06": "0.82 -0.10 0.57", "quadrupole_coupling_eQVzz/h_MHz": {"HSE06": -15.7, "DD-PBE0": -16.1, "r²SCAN": -15.3, "PBEsol": -13.4}, "η_in_HSE06": 0.48}, {"nucleus": "²⁹Si", "count": 1, "place_Å": "1.87 2.34 -2.25", "from_the_nearest_atom_with_the_most_spin_Å": 1.66, "neighbours": "4 O at 1.60 to 1.66 Å", "spin_on_each_atom": {"HSE06": -0.002, "DD-PBE0": -0.001, "r²SCAN": -0.006, "PBEsol": -0.004}, "spin_in_its_sphere_in_HSE06": {"s": -0.005, "p": -0.009, "d": 0.004}, "isotropic_a_MHz": {"HSE06": 39.6, "DD-PBE0": 41.5, "r²SCAN": 41.4, "PBEsol": 38.5}, "axial_b_MHz": {"HSE06": -0.91, "DD-PBE0": -0.74, "r²SCAN": -0.75, "PBEsol": -0.87}, "principal_values_in_HSE06_MHz": [40.9, 40.0, 37.7], "axis_of_b_in_HSE06": "0.27 0.92 -0.28"}, {"nucleus": "¹⁷O", "count": 1, "place_Å": "0.79 2.73 -3.37", "from_the_nearest_atom_with_the_most_spin_Å": 2.59, "neighbours": "2 Si at 1.60 to 1.62 Å", "spin_on_each_atom": {"HSE06": 0.044, "DD-PBE0": 0.032, "r²SCAN": 0.058, "PBEsol": 0.081}, "spin_in_its_sphere_in_HSE06": {"s": 0.001, "p": 0.04}, "isotropic_a_MHz": {"HSE06": -2.75, "DD-PBE0": -4.47, "r²SCAN": -5.14, "PBEsol": -0.03}, "core's_part_of_a_in_HSE06_MHz": 6.9, "axial_b_MHz": {"HSE06": -8.6, "DD-PBE0": -6.73, "r²SCAN": -10.9, "PBEsol": -13.9}, "principal_values_in_HSE06_MHz": [-20.0, 5.88, 5.84], "axis_of_b_in_HSE06": "0.08 0.87 -0.49", "quadrupole_coupling_eQVzz/h_MHz": {"HSE06": -5.36, "DD-PBE0": -5.56, "r²SCAN": -4.99, "PBEsol": -4.77}, "η_in_HSE06": 0.38}, {"nucleus": "²⁹Si", "count": 1, "place_Å": "-0.66 2.52 -4.04", "from_the_nearest_atom_with_the_most_spin_Å": 3.54, "neighbours": "4 O at 1.61 to 1.62 Å", "spin_on_each_atom": {"HSE06": 0.0, "DD-PBE0": 0.0, "r²SCAN": 0.0, "PBEsol": 0.0}, "isotropic_a_MHz": {"HSE06": 1.69, "DD-PBE0": 1.54, "r²SCAN": 2.3, "PBEsol": 2.59}, "axial_b_MHz": {"HSE06": -0.42, "DD-PBE0": -0.39, "r²SCAN": -0.45, "PBEsol": -0.51}, "principal_values_in_HSE06_MHz": [2.17, 2.04, 0.85], "axis_of_b_in_HSE06": "0.57 -0.50 0.65"}, {"nucleus": "²⁹Si", "count": 1, "place_Å": "4.35 2.60 -4.06", "from_the_nearest_atom_with_the_most_spin_Å": 4.14, "neighbours": "4 O at 1.61 Å", "spin_on_each_atom": {"HSE06": 0.0, "DD-PBE0": 0.0, "r²SCAN": 0.001, "PBEsol": 0.001}, "isotropic_a_MHz": {"HSE06": -0.87, "DD-PBE0": -0.72, "r²SCAN": -1.0, "PBEsol": -0.82}, "axial_b_MHz": {"HSE06": -0.34, "DD-PBE0": -0.32, "r²SCAN": -0.36, "PBEsol": -0.36}, "principal_values_in_HSE06_MHz": [-1.55, -0.55, -0.51], "axis_of_b_in_HSE06": "0.75 0.26 -0.61"}, {"nucleus": "²⁹Si", "count": 1, "place_Å": "2.80 4.54 -0.38", "from_the_nearest_atom_with_the_most_spin_Å": 4.18, "neighbours": "4 O at 1.61 to 1.62 Å", "spin_on_each_atom": {"HSE06": 0.0, "DD-PBE0": 0.0, "r²SCAN": 0.0, "PBEsol": 0.0}, "isotropic_a_MHz": {"HSE06": 1.07, "DD-PBE0": 1.03, "r²SCAN": 1.36, "PBEsol": 1.48}, "axial_b_MHz": {"HSE06": -0.18, "DD-PBE0": -0.18, "r²SCAN": -0.17, "PBEsol": -0.17}, "principal_values_in_HSE06_MHz": [1.26, 1.24, 0.72], "axis_of_b_in_HSE06": "0.26 0.92 0.28"}], "agreement_between_methods": {"about": "Each is against HSE06. The overlap is 1 − Σ|s − s′|/Σ(|s| + |s′|) over all atoms, and is 1 where their spins are the same. The counts and the mean are over the shells above that have a principal value of 5 MHz or more in HSE06, and the mean is of the changes' sizes, in the principal value whose axis lies nearest to that of HSE06's largest.", "DD-PBE0": {"overlap_of_the_atoms'_spins": 0.98, "shells_with_the_same_sign_of_a": "3 of 3", "same_strongest_shell": true, "mean_change_in_the_largest_principal_value_percent": 7}, "r²SCAN": {"overlap_of_the_atoms'_spins": 0.97, "shells_with_the_same_sign_of_a": "3 of 3", "same_strongest_shell": true, "mean_change_in_the_largest_principal_value_percent": 18}, "PBEsol": {"overlap_of_the_atoms'_spins": 0.88, "shells_with_the_same_sign_of_a": "3 of 3", "same_strongest_shell": true, "mean_change_in_the_largest_principal_value_percent": 20}}, "host_crystal": {"space_group": "P3_221", "primitive_cell_Å": ["4.9192 0.0000 0.0000", "-2.4596 4.2602 0.0000", "0.0000 0.0000 5.4160"], "supercell_matrix": [[-2, 1, 0], [-2, -3, 0], [2, 1, 2]], "nearest_image_Å": 13}, "run_times": ["a rough start in PBEsol or PBEsol+U, an HSE06 relaxation, and the couplings in HSE06 and then in the three other methods, in VASP (144 atoms): 4,737 s on 16 vCPUs (AMD EPYC)."]}